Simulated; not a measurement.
{"formula": "Ni3In2S2", "space_group": "R-3m", "property": "optical response and colour of a metal", "method": {"name": "r²SCAN", "program": "dft", "known_error": "In our tests on 21 metals, its reflectance near 633 nm missed the measured one by 4 percentage points in the median, but by 19 to 28 in copper, TiN and AuAl₂, and in an earlier test by 38 in VN."}, "notes": ["The spectrum is that of independent particles, without local fields or spin–orbit coupling. The free electrons' damping isn't calculated, but taken as 0.1 eV. The transitions between bands are smeared by 0.1 eV, and their lifetimes, which would smooth peaks and dips, are left out.", "A reflectance is a flat surface's at normal incidence, and the colour is that of its mirror reflection in daylight. They and ε are means over polarisations. The film is free-standing and has that mean ε, and the sunlight is AM1.5G. The sphere is far smaller than the wavelength, and a value for a range is a mean over photon energy. The dip is the lowest clear local minimum from 390 to 750 nm, and its place is only rough.", "The lowest plasmon is taken as the first energy at which ε₁ rises through zero with an ε₂ under 2, or under 5 if that zero is sharp. The strongest peak of energy loss can lie far higher. Over 8 eV ε₁ often grazes zero, so the plasmon can be many eV wide, and another zero could have counted. Its energy hasn't been tested against measurement."], "values": {"unscreened_plasma_energy_of_free_electrons_eV": 3.23, "least_unscreened_plasma_energy_over_polarisations_eV": 2.37, "polarisation_of_plasmon_and_onset": "across c", "lowest_plasmon_eV": 15.59, "interband_onset_eV": null, "reflectance_percent": {"450 nm": 39, "550 nm": 42, "633 nm": 41, "650 nm": 41}, "permittivity_at_633_nm": {"ε1": 5.3, "ε2": 12}, "dip_in_reflectance": {"wavelength_nm": 420, "reflectance_percent": 36}, "interband_ε2": {"0.5 eV": 65, "0.75 eV": 20, "1 eV": 13, "1.25 eV": 9.6, "1.5 eV": 9.5, "2 eV": 13, "3 eV": 9.1, "5 eV": 5.9}, "colour_CIELAB": {"L*": 71, "a*": -2, "b*": 4, "C*": 4}, "sunlight_absorbed_by_an_opaque_piece_percent": 52, "daylight_through_a_10_nm_film_percent": 36, "width_of_hyperbolic_range_eV": 0.0, "absorption_of_a_small_sphere_in_water_um2_per_um3": {"400 to 700 nm": 16, "700 to 1350 nm": 9.1}, "mean_interband_ε2_from_800_to_2500_nm": 18}, "structure": {"cell": {"a": 5.375, "c": 13.487}, "sites": [["Ni", "9d", 0.5, 0, 0.5], ["In", "3a", 0, 0, 0], ["In", "3b", 0, 0, 0.5], ["S", "6c", 0, 0, 0.2769]], "relaxed_in": "r²SCAN", "starting_structure": "a calculated one from the Materials Project"}, "ground_state": {"method": "r²SCAN", "program": "dft", "energy_above_hull_meV_per_atom": 0, "magnetic_order": "none"}, "notes_on_the_results": {"notes": ["The DFT code found the electrons' ground state again for the spectrum, with its own PAW datasets, at the structure that an earlier build had relaxed. The spectrum's ε₁ includes, at each photon energy, the part from the empty bands above those that are summed, and from the atoms' cores where their datasets allow that.", "The free electrons' plasma energy is 3.23 eV (3.6 across c and 2.4 along c). The plasmon is given for light polarised across c, where the crystal conducts best. That polarisation's ε₁ first rises through zero at 1.55 eV, but with an ε₂ of 11 that is too damped to count as a plasmon. The lowest zero that is sharp, or has little loss, is the plasmon at 15.59 eV.", "Up to 8 eV, the mean ε₂ of the transitions between bands has local peaks of 13 at 2.1 eV, 12 at 3.6 eV and 9.6 at 6.5 eV. For light polarised across c, the ε₂ of the transitions between bands is already over 1 at 0.3 eV, the lowest energy that is looked at, so no onset is given. A clear window, in which it stays under 1 just above the plasmon, is looked for only where the plasmon lies under 5 eV.", "At 633 nm, by axis, ε is 3.1 + 14i across c and 9.5 + 8.4i along c. Depending on the polarisation, it reflects 45% across c and 35% along c, a contrast of 10 points.", "Between 0.5 and 5 eV, a small sphere of it in water absorbs with its most prominent peak at 4.56 eV, where its cross-section for each volume is 58 μm² per μm³ and ε is −0.44 + 5.2i for the polarisation that absorbs most. The sphere's plasmon needs ε₁ near −3.5 and a small ε₂.", "From 3.47 eV to 4.66 eV, ε₁ is negative for one polarisation and positive for another, and that is the widest of several such stretches. But to count as hyperbolic it has to be larger in size than ε₂ in both, and no such range is 0.05 eV wide. Within that stretch it comes nearest at 3.75 eV, where ε is −2.7 + 10i across c and 3.6 + 14i along c."]}, "run_times": {"this_property": ["r²SCAN single point with independent-particle optics (7 atoms, 8×8×8 k-mesh, 52 empty bands, k·p interpolation between the k-points): 54 s on 16 vCPUs (Intel Xeon)."]}}